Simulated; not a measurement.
{"step": "Ti(N(CH3)2)2Cp(NH)* → Ti(N(CH3)2)2(Cp)* + NH*", "abbreviations": {"Cp": "cyclopentadienyl, C5H5"}, "face": "TiN(100)", "about": "Part of a network of reactions for the thermal atomic layer deposition of TiN on itself. The slab was cut from the crystal at rev-vdW-DF2's lattice (a = 4.230 Å), and is 6.4 Å thick, with its lowest 50% of atoms held and N and Ti outermost. In rev-vdW-DF2 it had the lowest surface energy of 6 endings with the film's own formula, of 6 low-index faces that aren't polar, each in its smallest cell. In rev-vdW-DF2's tests of this slab with Cl, CO and an adatom, a finer k-mesh than the energies' moved an energy of adsorption by up to 0.03 eV (1.4%), a wider cell (where the site was the same) by 0.010 eV (0.5%), and more held layers by 0.12 eV (6.2%), where the percentages are of those energies' mean size. Its low work function can bring the program's warning of density in the vacuum, but 7.5 Å more vacuum moved the energies of NH₃, NH₂ and Br by under 0.001 eV (0.1% of their binding). Vibrations are taken on a rigid slab, so by the reduced mass the stretch of a bond to one of its N, other than H's, can be a quarter or more too low.", "method": "Plane-wave PAW DFT in our DFT code. rev-vdW-DF2 made the structures and vibrations, from starts that learned potentials proposed, and r²SCAN+rVV10, optB88-vdW and RPBE are single points on those structures. optB88-vdW is close kin to rev-vdW-DF2, so their agreement shows little, and RPBE has no dispersion, so it binds large fragments too weakly. A star marks what is adsorbed. Each fragment is alone in its cell on a clean face, where a film that grows is crowded and rough. Energies are electronic, with no zero-point energy unless they say so. The slab is Ti60N60, with its lowest 60 atoms held, in a cell of 1.34 nm² by 25 Å, with a dipole correction. Its k-mesh is 2×2 shifted for structures and 2×2 shifted for energies, which are extrapolated from a Gaussian smearing of 0.2 eV. Each energy had a search for lower electronic states. rev-vdW-DF2's also tested for a magnet, and the other methods have spin only where it found one. Wavenumbers are with the slab held still, so by the reduced mass the stretch of a bond to one of its atoms is too low, by up to about half where that atom is much the lighter. Reactants and products are each at their lowest found, and apart, from runs that aren't among those timed here. Atoms count as bonded within 1.22 times the sum of their covalent radii plus 0.1 Å, and hollows of different stacking aren't told apart.", "search": "The learned potential PET-MAD began 18 scans and 40 guesses with the bonds half made, and refined the lowest, which it also tried at 24 other places. Another learned potential climbed from 32 copies of the lowest tops. DFT tried 1 of the lowest paths, and a lower one may exist. Moves between sites and conformers are taken to be faster than the step. One calculator jumped between all these structures, which is the likely cause of any warning on its trajectory's energy.", "known_errors": ["Against 15 barriers of small molecules on Ru, Rh, Ir and NiAl, derived from measurements (three are those of functionals that match molecular beams, one of them RPBE), the mean absolute error was 0.41 eV (46% of the mean size) in rev-vdW-DF2, 0.50 (55%) in r²SCAN+rVV10, 0.35 (39%) in optB88-vdW and 0.16 (18%) in RPBE. On average rev-vdW-DF2 put the 7 from the gas 0.56 eV (77%) too low, the 5 splittings on the surface 0.29 eV (31%) too low and the 3 recombinations 0.28 eV (22%) too high. In rev-vdW-DF2, 29 differences between them of over 0.2 eV (0.87 on average) were 58% off, and 86% had the right sign. So rev-vdW-DF2 missed our pass mark (0.2 eV and 25%, with differences under 50% off and 85% right in sign). RPBE met it. Trends between faces are barely tested. No measured case had a halogen, a precursor or a large ligand, or was on Mo or a silicide.", "In all 26 whole reactions that were checked against tabulated enthalpies (of metal halides, carbonyls and RuO₄), all four methods put the way from the gaseous precursor to the film too far uphill, by a mean 1.6 to 1.9 eV a molecule (47% to 57% of the mean size). Their spread doesn't show this error, and how it's shared among the steps is unknown.", "A random 162 steps were searched again on PET-MAD alone, about three times as hard and from another seed. In rev-vdW-DF2 its top was over 0.1 eV lower (about 14% of a typical barrier) in 24, and that much higher in 11. Only 10 of the lower ones were converged saddles that lead to the products, and those were at most 0.5 eV lower.", "As a test of the program alone, VASP made r²SCAN+rVV10 single points on the same structures for 1099 steps of smaller fragments without spin. Its barriers differed from our DFT code's by a mean 0.004 eV (0.6% of their mean size), and by at most 0.03."], "outcome": "On the lowest proposed path DFT couldn't converge this step's saddle, so the barrier is only an estimate, which may be too high or too low. The top is no stationary point: DFT relaxed it with its reacting coordinates held where PET-MAD's path was highest, and with springs on any other bond within the adsorbate that was about to part. ", "reaction_energy_eV": {"rev-vdW-DF2": 0.79, "r²SCAN+rVV10": 0.84, "optB88-vdW": 0.76, "RPBE": 0.57, "range": "0.27 eV, 36% of their mean size (0.08 eV without RPBE)", "signs": "agree"}, "in_rev-vdW-DF2": {"apart": {"Ti(N(CH3)2)2Cp(NH)*": "Ti to 1 N and 4 Ti; N to 1 Ti (×3)", "Ti(N(CH3)2)2(Cp)*": "Ti to 1 N and 4 Ti; N to 1 Ti (×2)", "NH*": "N to 1 Ti"}, "at_the_top": {"bonds_to_the_slab_Å": {"Ti1–N(s)": [2.11], "Ti1–Ti(s)": [2.93, 3.02, 3.32, 3.34], "N6–Ti(s)": [2.21], "N15–Ti(s)": [2.21], "N30–Ti(s)": [1.85, 2.53]}, "own_bonds_Å": {"Ti1–N6": 2.16, "C2–N6": 1.47, "N6–C7": 1.47, "Ti1–N15": 2.14, "C11–N15": 1.47, "N15–C16": 1.47, "Ti1–C20": 2.43, "Ti1–C22": 2.46, "C20–C22": 1.42, "Ti1–C24": 2.43, "C22–C24": 1.41, "Ti1–C26": 2.39, "C24–C26": 1.42, "Ti1–C28": 2.39, "C20–C28": 1.42, "C26–C28": 1.42}, "bader_charge_e": -0.92, "bader_charges_e": {"Ti1": 1.65, "C2": 0.32, "N6": -1.15, "C7": 0.32, "C11": 0.31, "N15": -1.14, "C16": 0.3, "C20": -0.16, "C22": -0.12, "C24": -0.14, "C26": -0.14, "C28": -0.16, "N30": -1.18}, "work_function_eV": {"clean": 3.18, "with_it": 3.18}, "d_band_centre_of_the_bonded_atoms_when_clean_eV": 0.79, "moment_of_the_cell_μB": 0.38, "largest_move_of_a_slab_atom_Å": 0.41, "wavenumbers_cm-1": "137i 59 80 89 110 131 144 151 177 190 199 201 219 230 244 253 258 289 292 303 329 341 363 378 396 435 445 467 507 534 589 596 597 626 784 791 794 828 831 881 885 901 908 995 1002 1009 1014 1043 1047 1058 1062 1080 1087 1101 1110 1133 1184 1189 1236 1353 1362 1367 1369 1382 1396 1414 1416 1420 1423 1432 1432 1436 1447 1470 1480 2765 2799 2853 2871 2890 2897 2909 2912 3011 3032 3059 3065 3122 3134 3144 3152 3192 3320"}}, "notes": ["Whatever has over nine atoms other than H is in a wider cell than the rest. Each energy is taken against its own cell's clean slab."], "run_times": ["a search for a fragment's poses with the learned potential PET-MAD (151 atoms): 1,274 s on 16 vCPUs (AMD EPYC).", "a search for a step's saddles with the learned potential PET-MAD (151 atoms): 3,363 s on 16 vCPUs (AMD EPYC).", "rev-vdW-DF2 search for a saddle and its ends in our DFT code, with the learned potential PET-MAD choosing the steps, 2 runs (151 atoms): 1,999 to 12,040 s each on 16 vCPUs (Intel Xeon).", "rev-vdW-DF2 relaxation of a slab in our DFT code (120 atoms): 53 s on 16 vCPUs (AMD EPYC).", "rev-vdW-DF2 single point on a slab in our DFT code, with a search for lower electronic states, 3 runs (120 to 151 atoms): 85 to 949 s each on 16 vCPUs (AMD EPYC, Intel Xeon).", "r²SCAN+rVV10 single point on a slab in our DFT code, with a search for lower electronic states, 2 runs (120 to 151 atoms): 297 to 628 s each on 16 vCPUs (AMD EPYC, Intel Xeon).", "optB88-vdW single point on a slab in our DFT code, with a search for lower electronic states, 2 runs (120 to 151 atoms): 63 to 538 s each on 16 vCPUs (AMD EPYC, Intel Xeon).", "RPBE single point on a slab in our DFT code, with a search for lower electronic states, 2 runs (120 to 151 atoms): 45 to 296 s each on 16 vCPUs (AMD EPYC, Intel Xeon).", "searches for saddles and their ends with a learned potential, and not DFT (151 atoms): 22 s on one shared H100.", "rev-vdW-DF2 force constants of an adsorbate by finite differences in our DFT code, 6 runs (151 atoms): 1,273 to 3,743 s each on 16 vCPUs (AMD EPYC, Intel Xeon)."]}